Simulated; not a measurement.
{"formula": "NaSn", "space_group": "I4_1/acd", "property": "refractive index and optical absorption", "method": {"name": "r²SCAN by independent particles, moved to HSE06's gap, without excitons, local fields, phonons or spin–orbit coupling", "program": "dft", "known_error": "In our tests on 54 crystals with direct gaps over 1.2 eV, it missed the refractive index measured below the gap by 3% on average, while Abbe numbers were about a quarter too high, and absorption near the edge was often only half the measured."}, "notes": ["Coordinates of k are in the reciprocal axes of the conventional cell.", "The remaining notes are on the crystal's structure and ground state.", "A real form can lie above another if it is made at high pressure or temperature. DFT can also misrank two forms, as r²SCAN puts rutile above anatase, and hcp Co above bcc."], "caution": "The crystal's structure or ground state is in some doubt; see the notes after the results.", "values": {"refractive_index_at_long_wavelengths": 4.65, "electronic_permittivity": 21.7, "refractive_index_at_589_nm": 3.02, "refractive_index_at_589_nm_by_polarisation": {"across c": 3.19, "along c": 2.67}, "birefringence_at_long_wavelengths": 0.268, "birefringence_at_589_nm": 0.522, "abbe_number": null, "onset_of_direct_absorption_at_1_per_μm_eV": 0.98, "onset_above_band_gap_eV": 0.25, "onset_of_direct_absorption_at_10_per_μm_eV": 1.28, "direct_absorption_at_589_nm_per_μm": 88, "efficiency_of_an_ideal_solar_cell_0.5_μm_thick_by_direct_absorption_percent": 20.7}, "structure": {"origin_choice": 2, "cell": {"a": 10.44, "c": 17.43}, "sites": [["Na", "16e", 0.1252, 0, 0.25], ["Na", "16f", 0.128, 0.378, 0.125], ["Sn", "32g", 0.07, 0.1253, 0.4357]], "relaxed_in": "r²SCAN", "starting_structure": "a measured one from the Crystallography Open Database"}, "ground_state": {"method": "r²SCAN", "program": "dft", "energy_above_hull_meV_per_atom": 8, "magnetic_order": "none"}, "notes_on_the_results": {"notes": ["Every transition is moved up by 0.06 eV, which makes the least direct gap 0.77 eV, as in HSE06. The band gap in HSE06 is 0.73 eV, and without phonons nothing is absorbed between the two.", "The transition across r²SCAN's least direct gap, at the zone-boundary point k = (0, 0, 1), is weak: its Kane energy 2|p|²/m is 0.07 eV, as a mean over polarisations (0.11 across c and 0.00 along c). Several states lie at each end, and the Kane energy is summed over those at one end. The first transition at that point whose mean Kane energy is 1 eV or more lies 0.19 eV higher.", "The polarisations' onsets lie close together: their spread, from where one reaches 1 per μm to where all do, is 0.02 eV.", "Up to 8 eV, the mean ε₂, smoothed by 0.1 eV, has a peak of 54 at 1.6 eV.", "Light of 589 nm lies above the direct gap, so the index there is the real part of a complex one, which we haven't tested and which can change fast with the wavelength. The mean index doesn't rise from 656 nm to 486, where it is 3.71 and 2.44, so it has no Abbe number.", "Sunlight (AM1.5G) offers 58.9 mA/cm² above the band gap of 0.73 eV, of which a film 500 nm thick on a mirror, with no reflection at its front, absorbs 50.1. With only the radiative loss of a perfect absorber with that gap, a film's efficiency would be 20.7%.", "The onsets share the error of HSE06's gap. In our tests on 27 semiconductors to which it gave under 1 eV, HSE06 missed the measured gap by 0.2 eV on average.", "The remaining notes are on the crystal's structure and ground state.", "The crystal lies 8 meV per atom above another structure of this formula, one from our own calculations in space group I4_1/a.", "At its size, the gap in r²SCAN is typically 20 to 40% too narrow, by our tests, and can be under half the real one."]}, "run_times": {"this_property": ["HSE06 single point with band energies (32 atoms, 16 k-points, bands at 6 k-points): 48 s on 32 vCPUs (AMD EPYC).", "r²SCAN single point with independent-particle optics (32 atoms, 32 k-points, 350 bands, k·p interpolation between the k-points): 5.8 min on 4 vCPUs (AMD EPYC).", "r²SCAN single point with independent-particle optics (32 atoms, 32 k-points, 1 k-point for the optics, 50 empty bands): 30 s on 16 vCPUs (AMD EPYC).", "Together these used 57 vCPU-minutes."]}}